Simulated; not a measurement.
{"fragment": "TaH2", "formula": "TaH2", "face": "TaSi₂(10-12)", "about": "Part of a network of reactions for the thermal atomic layer deposition of TaSi2 on itself. The slab was cut from the crystal at rev-vdW-DF2's lattice (a = 4.800, c = 6.586 Å), and is 7.6 Å thick, with its lowest 52% of atoms held and Si outermost. In rev-vdW-DF2 it had the lowest surface energy of 24 endings of 6 low-index faces that aren't polar, each in its smallest cell, at chemical potentials midway between those of the film's equilibria with its two neighbouring solids. In rev-vdW-DF2's tests of this slab with Cl, CO and an adatom, a finer k-mesh than the energies' moved an energy of adsorption by up to 0.009 eV (0.6%), a wider cell (where the site was the same) by 0.01 eV (0.7%), and more held layers by 0.06 eV (3.8%), where the percentages are of those energies' mean size.", "method": "Plane-wave PAW DFT. rev-vdW-DF2 made the structures and vibrations, from starts that learned potentials proposed, and r²SCAN+rVV10, optB88-vdW and RPBE are single points on those structures. optB88-vdW is close kin to rev-vdW-DF2, so their agreement shows little, and RPBE has no dispersion, so it binds large fragments too weakly. A star marks what is adsorbed. Each fragment is alone in its cell on a clean face, where a film that grows is crowded and rough. Energies are electronic, with no zero-point energy unless they say so. The slab is Ta27Si60, with its lowest 45 atoms held, in a cell of 1.53 nm² by 22.5 Å, with a dipole correction. Its k-mesh is 2×2 shifted for structures and 3×3 shifted for energies, which are extrapolated from a Gaussian smearing of 0.2 eV. Each energy had a search for lower electronic states. rev-vdW-DF2's also tested for a magnet, and the other methods have spin only where it found one. Free molecules and solids were relaxed in rev-vdW-DF2 too, in cells and meshes of their own, and each method has one cutoff for them and the slab. Atoms count as bonded within 1.22 times the sum of their covalent radii plus 0.1 Å, and hollows of different stacking aren't told apart. Wavenumbers are with the slab held still, so by the reduced mass the stretch of a bond to one of its atoms is too low, by up to about half where that atom is much the lighter.", "search": "The learned potential PET-MAD relaxed 32 starts, which were made by docking it at random sites. It then tried 16 changes to the lowest. Another learned potential relaxed 96 more starts. DFT relaxed 4 of the proposed structures.", "known_errors": ["Against 9 binding energies of H, O and small molecules on Ru, Rh and Ir, derived from measurements, the mean absolute error was 0.33 eV (29% of the mean size) in rev-vdW-DF2, 0.49 (43%) in r²SCAN+rVV10, 0.33 (29%) in optB88-vdW and 0.29 (25%) in RPBE. In rev-vdW-DF2, all of them were too strong. RPBE's error is mostly that of NH₃ and two alkanes, which it binds too weakly or not at all. In rev-vdW-DF2, 7 differences between them of over 0.2 eV (0.61 on average) were 25% off, and 100% had the right sign. So rev-vdW-DF2 missed our pass mark (0.2 eV and 25%, with differences under 50% off and 85% right in sign). Trends between faces are barely tested. No measured case had a halogen, a precursor or a large ligand, or was on Mo or a compound.", "In all 26 whole reactions that were checked against tabulated enthalpies (of metal halides, carbonyls and RuO₄), all four methods put the way from the gaseous precursor to the film too far uphill, by a mean 1.6 to 1.9 eV a molecule (47% to 57% of the mean size). Their spread doesn't show this error, and how it's shared among the steps is unknown.", "A random 75 early fragments were searched again, about three times as hard and from another seed. In rev-vdW-DF2 that found a state over 0.1 eV lower (3% of a mean formation energy) in 6 of them, by at most 0.8 eV. The larger ones among them had had about 50 to 65 starts on PET-MAD, where later ones have 112."], "first_starts_that_became_something_else_on_PET-MAD": {"TaH* + H*": 1}, "formation_energy_eV": {"reaction": "Ta(solid) + H2(g) → TaH2*", "rev-vdW-DF2": -0.26, "r²SCAN+rVV10": -0.43, "optB88-vdW": -0.24, "RPBE": -0.02, "range": "0.41 eV, 173% of their mean size (0.19 eV without RPBE)", "signs": "too near zero to tell"}, "in_rev-vdW-DF2": {"bonded": "Ta to 3 Si and 3 Ta; H to 1 Ta (×2)", "bonds_to_the_slab_Å": {"Ta1–Si(s)": [2.5, 2.5, 2.6], "Ta1–Ta(s)": [2.73, 2.83, 3.15], "H2–Ta(s)": [1.95], "H3–Ta(s)": [1.91]}, "own_bonds_Å": {"Ta1–H2": 1.93, "Ta1–H3": 1.96}, "bader_charge_e": -0.07, "bader_charges_e": {"Ta1": 0.9, "H2": -0.47, "H3": -0.5}, "work_function_eV": {"clean": 4.94, "with_it": 4.67}, "d_band_centre_of_the_bonded_atoms_when_clean_eV": 0.61, "largest_move_of_a_slab_atom_Å": 1.26, "wavenumbers_cm-1": "115 134 153 415 628 1150 1214 1257 1303", "poses_and_their_eV_above_it_on_the_structures_mesh": [["Ta to 3 Si and 3 Ta; H to 1 Ta (×2)", 0.0], ["Ta to 3 Si and 3 Ta; H to 1 Ta", 0.3], ["Ta to 5 Si and 2 Ta; H to 1 Ta", 0.33], ["Ta to 5 Si and 2 Ta; H to 1 Si; H to 1 Ta", 0.37]], "structure_Å": "Ta1 0.00 0.00 0.36; H2 1.73 -0.45 1.09; H3 0.48 1.89 0.57; Si(s) 0.28 -0.57 -2.05; Ta(s) -2.09 -1.71 -1.25; Ta(s) 1.19 1.88 -1.21; Ta(s) 2.45 -0.98 -0.65; Si(s) -2.48 0.60 -0.13; Si(s) 0.04 -2.49 0.18"}, "notes_on_the_results": {"doubts": ["It moves an atom of the slab by 1.26 Å, so it doesn't simply lie on the face as that was cut."]}, "run_times": ["a search for a fragment's poses with the learned potential PET-MAD (90 atoms): 355 s on 16 vCPUs (Intel Xeon).", "relaxations with a learned potential, and not DFT (90 atoms): 19 s on one shared H100.", "rev-vdW-DF2 relaxation of a slab, 5 runs (87 to 90 atoms): 36 to 178 s each on 16 vCPUs (AMD EPYC).", "rev-vdW-DF2 single point on a slab, with a search for lower electronic states, 3 runs (87 to 90 atoms): 24 to 279 s each on 16 vCPUs (AMD EPYC).", "r²SCAN+rVV10 single point on a slab, with a search for lower electronic states, 2 runs (87 to 90 atoms): 109 to 154 s each on 16 vCPUs (AMD EPYC).", "optB88-vdW single point on a slab, with a search for lower electronic states, 2 runs (87 to 90 atoms): 45 to 57 s each on 16 vCPUs (AMD EPYC).", "RPBE single point on a slab, with a search for lower electronic states, 2 runs (87 to 90 atoms): 39 to 67 s each on 16 vCPUs (AMD EPYC, Intel Xeon).", "rev-vdW-DF2 force constants of an adsorbate by finite differences in the DFT code (90 atoms): 393 s on 16 vCPUs (Intel Xeon)."]}